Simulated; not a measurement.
{"formula": "La4PtPTe2", "space_group": "P2/m", "property": "electric field gradients and quadrupole couplings", "method": {"name": "r²SCAN+rVV10", "program": "dft", "known_error": "In our tests on 74 crystals, 83 quadrupole couplings of various elements lay typically 10% from the measured ones, and within 25% four times in five, though small ones can be far off."}, "notes": ["The gradients are for atoms at rest. Vzz is the tensor's principal value of largest size. A coupling is the size of eQVzz/h, for the isotope's tabulated quadrupole moment Q (Stone, IAEA, INDC(NDS)-0833, 2021). A site's number counts its element's sites in the structure's order.", "Spin–orbit coupling is left out, which can move the gradients at and beside Pt and Te. In our tests it moved some heavy elements' by next to nothing, and Bi's in Bi₂Se₃ by over half."], "caution": "Some of these results are doubtful; see the notes after them.", "values": {"sites": {"La1": {"Vzz_1e21_V_per_m2": 0.95, "asymmetry": 0.44, "Vzz_axis": "along its bonds to Pt and Te", "isotope": "139La", "quadrupole_coupling_size_MHz": 4.71, "highest_NQR_line_MHz": 0.989}, "La2": {"Vzz_1e21_V_per_m2": -5.0, "asymmetry": 0.72, "Vzz_axis": "towards a neighbouring P", "isotope": "139La", "quadrupole_coupling_size_MHz": 24.9, "highest_NQR_line_MHz": 5.04}, "Pt": {"Vzz_1e21_V_per_m2": null}, "P": {"Vzz_1e21_V_per_m2": 1.02, "asymmetry": 0.27}, "Te1": {"Vzz_1e21_V_per_m2": -1.84, "asymmetry": 0.69}, "Te2": {"Vzz_1e21_V_per_m2": 3.36, "asymmetry": 0.18}}}, "structure": {"cell": {"a": 7.698, "b": 4.306, "c": 7.862, "beta": 109.2}, "sites": [["La", "2m", 0.2665, 0, 0.7768], ["La", "2n", 0.2321, 0.5, 0.2127], ["Pt", "1a", 0, 0, 0], ["P", "1e", 0.5, 0.5, 0], ["Te", "1f", 0, 0.5, 0.5], ["Te", "1g", 0.5, 0, 0.5]], "relaxed_in": "r²SCAN+rVV10", "starting_structure": "a calculated one from the Alexandria database"}, "ground_state": {"method": "r²SCAN+rVV10", "program": "dft", "energy_above_hull_meV_per_atom": 56, "magnetic_order": "none"}, "notes_on_the_results": {"notes": ["In 10²¹ V/m², Vzz comes out as −34.1 (asymmetry 0.09) at Pt. That isn't given as a value, since it's what is left of large parts that cancel, on which our codes have disagreed.", "At P, Te1 and Te2, a coarser mesh of k-points may change the gradient by up to a quarter, or by 0.04 × 10²¹ V/m² where it is small."]}, "run_times": {"this_property": ["r²SCAN+rVV10 single point with electric field gradients, 2 runs (8 atoms): 29 s (784 k-points) and 45 s (1,620 k-points) on 16 vCPUs (AMD EPYC)."]}}